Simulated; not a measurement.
{"formula": "TaNi9Ga2", "space_group": "P4/mmm", "property": "plasma frequency and Fermi velocity", "method": {"name": "r²SCAN", "program": "The DFT code and BoltzTraP2 26.3.1", "known_error": "In our tests on 28 metals, its plasma frequencies missed the measured ones by 13% in the median and were mostly too high, most of all in the magnets Fe and FeSn, at 1.7 and 2.6 times the measured."}, "notes": ["BoltzTraP2 interpolated the bands from 945 irreducible k-points. The sums over the Fermi surface are at 300 K, without spin–orbit coupling. The plasma frequency is Drude's, unscreened. All electrons are taken to have one mean free path λ, which isn't calculated. Correlations that make electrons heavier are left out.", "These are the figures of the magnetic order that is given, and can change much with that order."], "caution": "The crystal's structure or ground state is in some doubt; see the notes after the results.", "structure": {"cell": {"a": 3.586, "c": 10.597}, "sites": [["Ta", "1a", 0, 0, 0], ["Ni", "1c", 0.5, 0.5, 0], ["Ni", "2e", 0, 0.5, 0.5], ["Ni", "2h", 0.5, 0.5, 0.3363], ["Ni", "4i", 0, 0.5, 0.1707], ["Ga", "2g", 0, 0, 0.3383]], "relaxed_in": "r²SCAN", "starting_structure": "a calculated one, made by putting other elements into a structure from the Materials Project or the Crystallography Open Database and relaxing it with the learned potential PET-OMat"}, "values": {"plasma_frequency_eV": 2.42, "rms_fermi_velocity_1e5_m_per_s": 2.27, "resistivity_times_mean_free_path_1e-16_ohm_m2": 25.2, "lowest_plasma_frequency_eV": 2.1, "highest_plasma_frequency_eV": 2.56, "resistivity_times_mean_free_path_along_best_axis_1e-16_ohm_m2": 21.8, "resistivity_times_mean_free_path_along_worst_axis_1e-16_ohm_m2": 36.9, "spin_polarisation_of_current_percent": 8}, "ground_state": {"method": "r²SCAN", "program": "dft", "energy_above_hull_meV_per_atom": 0, "magnetic_order": "ferromagnetic", "kind_of_order_is_decided_in_this_method": false}, "notes_on_the_results": {"notes": ["The plasma frequency is 2.56 eV in the ab plane and 2.10 along c, with a root mean square of 2.42.", "The resistivity times λ is 21.8 × 10⁻¹⁶ Ω m² in the ab plane and 36.9 along c, with a harmonic mean of 25.2.", "The mean plasma frequency is 1.78 eV for the majority spin and 1.64 eV for the minority spin, which add in squares. In these sums the two spins have 0.06 and 0.43 states per eV and atom, with root-mean-square velocities of 4.80 and 1.64 × 10⁵ m/s. With one relaxation time, the current's spin polarisation is 8%, in favour of the majority spin.", "The remaining notes are on the crystal's structure and ground state.", "The magnetic order is undecided, since the lowest states are too close to rank with confidence. DFT often gives a metal weak moments that the real one lacks, so this one's may not be real."]}, "run_times": {"this_property": ["r²SCAN single point with band energies, 9 runs (12 atoms, 784 k-points, spin-polarised): from 21 s (bands at 60 k-points) to 45 s (bands at 320 k-points) on 16 vCPUs (AMD EPYC), summing to 5.0 min.", "BoltzTraP2, band interpolation and Boltzmann transport, 4 runs (12 atoms): from 6 s (21 bands, 164 irreducible k-points) to 14 s (21 bands, 945 irreducible k-points) on 4 vCPUs (AMD EPYC), summing to 35 s.", "Together these used 83 vCPU-minutes."]}}